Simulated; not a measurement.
{"material": "amorphous SiO₂/largely crystalline HfO₂ with an oxide layer of 75% Sm and 25% Zr", "family": "dipole layers between amorphous silica and largely crystalline hafnia", "design": {"dopant": "Zr", "codopant": "Sm", "share": 75}, "added_cations_1e14_per_cm2": {"Sm": 5.44, "Zr": 1.81}, "method": "Learned potentials made this structure. NEP89 quenched the two films, and PET-MAD relaxed them, and then, with every mass set to 25 u, melted the middle of the stack at 5000 K, held it at 3200 K for 4.5 ps, cooled it to 1400 K in 9 ps and then to 100 K, and relaxed it. r²SCAN in our DFT code at 500 eV (PAW, Γ point, dipole correction) then relaxed it for up to 12 steps, towards 0.12 eV/Å. Atoms tagged 0 stayed where the potentials put them, and those tagged 2 moved as one body. The undoped stacks' and crystalline oxides' values were calculated beforehand in our DFT code, with the same PAW files. A threshold shift is the vacuum step of a blank, which is the same stack with a layer of HfO₂, less this stack's. The learned potential is poor for open 4f shells, so it melted Y in place of Sm, and only the DFT relaxation tells the two apart. There Sm is trivalent, with its 4f electrons held in the core, so their levels are left out of the gap.", "check_against_measurements": "This method missed its check: for six elements, differences between mean shifts were 0.32 V off, where 0.25 was allowed and predicting no change gives 0.44. That supports a large change's direction, and not its size. The other quantities are unchecked. No measured shift was compared for Sm. No measured shift was compared for Zr.", "limits": "There is no silicon channel, gate metal or fixed charge, and the layer was put at the interface by hand. The potentials have no explicit long-range electrostatics. PET-MAD's energies favour large dipoles more than r²SCAN's do, so it probably exaggerates differences between layers. The slab's free faces can set its gap. The melt's height is fixed by an assumed volume for each oxide, which the added thickness mostly repeats.", "note": "This is one small glass. Its step scatters from glass to glass by 0.6 to 1.2 V, depending on the layer, so only the mean of many is a prediction. A state's shares are as our DFT code divides it among the atoms, and another division would give other shares.", "caution": "Some of these results are doubtful; see the notes after them.", "zero_of_the_shifts": "The blank only adds HfO₂ to HfO₂, which should shift nothing, yet its vacuum step lies 0.26 ± 0.05 V from that of the stack with no layer, for an unknown cause. So the zero of these shifts is unsure by about that much, and those from the blank were mostly more negative than the measured ones.", "threshold_shift_of_all_cells_V": {"mean": -0.406, "standard_error": 0.067, "cells": 128, "mean_from_the_stack_with_no_layer": -0.142}, "r2SCAN": {"vacuum_step_hafnia_less_silica_eV": -1.842, "slab_gap_eV": 3.9, "highest_filled_state_shares": {"O": 0.96, "Si": 0.0, "Hf": 0.02, "Sm": 0.02, "Zr": 0.01}, "lowest_empty_state_shares": {"O": 0.39, "Si": 0.0, "Hf": 0.61, "Sm": 0.0, "Zr": 0.0}, "threshold_shift_V": 0.224, "largest_force_left_eV_per_angstrom": 0.545, "dopants": {"Sm": {"effective_coordination_number": 5.55, "oxygen_bond_angstrom": 2.372, "share_of_its_oxygens_on_Si": 0.35, "share_of_its_oxygens_on_Hf": 0.62}, "Zr": {"effective_coordination_number": 5.67, "oxygen_bond_angstrom": 2.106, "share_of_its_oxygens_on_Si": 0.25, "share_of_its_oxygens_on_Hf": 0.67}}, "Si_O_Si_bridges": 42, "oxygens_on_one_Si": 12, "O_O_bonds": 0}, "structure_from_the_learned_potentials": {"cell_angstrom": [10.5, 10.5, 29.0], "elements": "O O O O Si O Si O O O O O Si O O Si Si Si O Si Si O O O Si O Si O O Si O O O Si O O O O O Si Si O O Si O O O O O Si Si O O O O O O Si Si O Si O O O Si Si O O Si O O Si O O Hf Hf O O O O O O O O O Hf Hf O Hf O Hf Hf Hf Hf O O Hf O Hf O O O O O O O O Hf Hf O Hf Hf Hf O O O Hf O O O O O O Hf O Hf O O O O O O Hf Hf O O O Hf O O O O Hf Hf O O O Sm O Sm Sm O Sm O O O O O O Sm O Sm Zr O Zr", "tags": "101100001101111010111001000011101101111100010001011101000000111001010010112112121122211212111222212212111212222211222221211211111212212111122212111111111111111111111", "positions_angstrom": [[3.943, 8.01, 10.452], [8.443, 6.073, 7.723], [6.861, 3.507, 10.243], [5.14, 10.021, 11.722], [9.724, 2.888, 8.205], [2.887, 0.908, 7.909], [4.263, 3.494, 6.877], [10.034, 6.24, 5.713], [0.606, 8.963, 10.156], [1.083, 1.644, 12.51], [4.219, 4.968, 6.21], [10.246, 6.625, 10.028], [3.605, 1.769, 9.132], [6.704, 5.125, 12.364], [1.34, 7.139, 12.068], [7.697, 0.242, 5.734], [6.281, 3.852, 16.207], [8.454, 5.959, 6.09], [8.867, 2.768, 11.9], [2.096, 5.667, 11.929], [6.682, 5.054, 10.728], [3.634, 6.554, 8.072], [2.22, 6.694, 5.907], [0.996, 4.512, 11.695], [1.938, 1.7, 6.823], [7.77, 4.581, 5.5], [6.352, 8.117, 5.994], [4.83, 7.526, 5.85], [8.002, 5.778, 10.212], [5.943, 0.232, 10.509], [7.099, 1.13, 11.138], [3.028, 2.708, 6.121], [8.909, 8.802, 8.825], [9.205, 5.74, 9.151], [8.655, 2.882, 7.017], [8.999, 2.022, 9.395], [3.665, 1.572, 13.107], [3.917, 8.535, 13.28], [2.791, 1.937, 10.515], [7.994, 2.384, 10.643], [7.491, 9.409, 8.377], [9.236, 10.458, 5.291], [0.541, 7.594, 7.808], [2.514, 1.184, 11.962], [6.641, 9.567, 5.262], [3.904, 3.24, 8.469], [10.012, 4.357, 8.839], [6.652, 9.564, 9.709], [6.643, 8.289, 7.577], [3.999, 6.53, 9.704], [7.674, 5.148, 13.699], [2.588, 10.08, 11.625], [7.672, 0.173, 7.368], [9.45, 8.167, 12.223], [0.144, 10.117, 7.576], [0.609, 8.67, 5.407], [5.844, 3.1, 6.706], [0.024, 8.908, 8.656], [0.727, 7.261, 6.208], [7.322, 1.73, 5.182], [0.09, 7.74, 11.17], [2.862, 5.402, 13.339], [2.927, 5.659, 10.534], [1.306, 0.767, 5.65], [0.179, 10.134, 5.945], [3.797, 9.001, 11.741], [0.671, 2.4, 7.623], [9.226, 4.825, 13.553], [3.73, 6.478, 6.474], [7.495, 7.1, 5.448], [4.986, 1.018, 9.489], [7.357, 3.101, 6.088], [7.431, 5.307, 19.723], [2.434, 0.326, 18.16], [7.441, 7.135, 23.39], [0.997, 3.793, 19.72], [7.088, 9.544, 13.979], [8.588, 1.885, 23.818], [8.254, 8.603, 16.191], [8.915, 3.636, 22.005], [4.841, 9.108, 16.097], [2.274, 8.655, 19.492], [3.338, 5.381, 23.815], [0.941, 3.632, 21.812], [0.902, 8.884, 23.77], [1.095, 10.368, 19.686], [0.947, 3.639, 16.49], [8.59, 8.883, 23.818], [10.49, 3.357, 12.831], [6.189, 3.637, 21.805], [3.776, 9.072, 17.951], [3.802, 1.9, 17.552], [0.929, 7.159, 19.703], [7.441, 3.635, 23.391], [3.344, 8.888, 23.814], [6.148, 8.886, 23.759], [4.78, 8.887, 22.284], [0.108, 1.784, 19.969], [10.032, 8.886, 22.296], [3.343, 1.886, 23.814], [2.64, 1.741, 15.928], [3.66, 3.635, 21.997], [7.412, 3.551, 17.385], [10.283, 5.403, 20.18], [4.981, 8.962, 20.017], [3.664, 7.136, 22.005], [4.824, 3.535, 18.324], [4.78, 1.887, 22.284], [7.444, 0.134, 23.391], [0.899, 1.887, 23.772], [10.032, 1.886, 22.297], [2.194, 3.634, 23.395], [6.331, 0.206, 19.641], [10.295, 10.309, 18.08], [8.913, 7.138, 22.0], [6.144, 5.386, 23.762], [2.194, 7.135, 23.395], [6.19, 7.134, 21.803], [0.943, 7.138, 21.811], [4.648, 7.175, 18.104], [3.664, 0.138, 21.998], [7.341, 7.128, 17.952], [2.77, 4.859, 16.349], [2.198, 0.135, 23.396], [10.118, 3.654, 18.274], [6.194, 7.122, 19.668], [7.75, 0.23, 18.04], [5.112, 1.847, 20.236], [4.977, 0.315, 18.078], [0.896, 5.39, 23.763], [4.91, 5.429, 20.101], [8.586, 5.388, 23.814], [4.777, 5.385, 22.286], [6.347, 3.595, 19.708], [6.148, 1.888, 23.758], [7.466, 8.865, 19.775], [2.22, 3.09, 18.284], [3.864, 5.267, 18.041], [10.285, 8.915, 20.233], [8.916, 0.135, 22.005], [0.942, 0.134, 21.815], [6.191, 0.134, 21.805], [8.676, 8.84, 18.128], [10.028, 5.388, 22.29], [5.54, 5.295, 16.524], [7.562, 6.672, 14.357], [10.277, 1.86, 16.479], [6.247, 7.461, 16.076], [5.427, 5.804, 10.019], [3.364, 3.422, 14.387], [5.069, 10.184, 14.129], [10.102, 7.334, 18.236], [1.414, 6.945, 15.323], [2.257, 8.47, 16.668], [6.988, 4.093, 14.754], [5.118, 2.691, 15.92], [2.155, 5.564, 19.2], [0.151, 8.749, 14.897], [1.149, 3.49, 14.532], [1.081, 10.463, 16.18], [0.08, 5.436, 16.314], [8.896, 5.469, 18.05], [9.142, 1.699, 18.212], [7.677, 2.069, 19.723], [8.692, 8.455, 14.112]]}, "structure_after_r2SCAN": {"cell_angstrom": [10.5, 10.5, 29.0], "elements": "O O O O Si O Si O O O O O Si O O Si Si Si O Si Si O O O Si O Si O O Si O O O Si O O O O O Si Si O O Si O O O O O Si Si O O O O O O Si Si O Si O O O Si Si O O Si O O Si O O Hf Hf O O O O O O O O O Hf Hf O Hf O Hf Hf Hf Hf O O Hf O Hf O O O O O O O O Hf Hf O Hf Hf Hf O O O Hf O O O O O O Hf O Hf O O O O O O Hf Hf O O O Hf O O O O Hf Hf O O O Sm O Sm Sm O Sm O O O O O O Sm O Sm Zr O Zr", "tags": "101100001101111010111001000011101101111100010001011101000000111001010010112112121122211212111222212212111212222211222221211211111212212111122212111111111111111111111", "positions_angstrom": [[3.92, 7.997, 10.461], [8.443, 6.073, 7.723], [6.809, 3.51, 10.288], [5.094, 9.958, 11.716], [9.724, 2.888, 8.205], [2.887, 0.908, 7.909], [4.263, 3.494, 6.877], [10.034, 6.24, 5.713], [0.631, 8.934, 10.138], [0.949, 1.479, 12.438], [4.219, 4.968, 6.21], [10.243, 6.592, 9.974], [3.543, 1.791, 9.122], [6.713, 5.211, 12.364], [1.194, 7.059, 12.046], [7.697, 0.242, 5.734], [6.382, 3.907, 15.826], [8.454, 5.959, 6.09], [8.756, 2.677, 11.977], [2.033, 5.642, 11.72], [6.659, 5.07, 10.725], [3.634, 6.554, 8.072], [2.22, 6.694, 5.907], [1.117, 4.346, 11.48], [1.938, 1.7, 6.823], [7.77, 4.581, 5.5], [6.352, 8.117, 5.994], [4.83, 7.526, 5.85], [7.978, 5.766, 10.181], [5.872, 0.205, 10.51], [7.007, 1.123, 11.147], [3.028, 2.708, 6.121], [8.907, 8.813, 8.846], [9.186, 5.718, 9.131], [8.655, 2.882, 7.017], [8.965, 2.057, 9.418], [3.596, 1.636, 12.834], [3.662, 8.591, 13.284], [2.58, 1.983, 10.389], [7.933, 2.366, 10.664], [7.491, 9.409, 8.377], [9.236, 10.458, 5.291], [0.541, 7.594, 7.808], [2.39, 1.172, 11.803], [6.641, 9.567, 5.262], [3.904, 3.24, 8.469], [10.012, 4.357, 8.839], [6.618, 9.584, 9.684], [6.643, 8.289, 7.577], [3.989, 6.556, 9.667], [7.914, 5.249, 13.51], [2.56, 10.092, 11.447], [7.672, 0.173, 7.368], [9.299, 8.192, 11.989], [0.144, 10.117, 7.576], [0.609, 8.67, 5.407], [5.844, 3.1, 6.706], [0.024, 8.908, 8.656], [0.727, 7.261, 6.208], [7.322, 1.73, 5.182], [0.018, 7.726, 11.087], [2.951, 5.551, 13.049], [2.798, 5.716, 10.318], [1.306, 0.767, 5.65], [0.179, 10.134, 5.945], [3.719, 9.003, 11.728], [0.671, 2.4, 7.623], [9.419, 5.0, 13.073], [3.73, 6.478, 6.474], [7.495, 7.1, 5.448], [4.886, 1.028, 9.565], [7.357, 3.101, 6.088], [7.289, 5.559, 19.112], [2.416, 0.596, 17.944], [7.268, 7.372, 22.918], [0.832, 4.059, 19.275], [6.886, 9.419, 13.838], [8.416, 2.123, 23.346], [8.399, 8.913, 15.867], [8.742, 3.874, 21.533], [4.669, 9.361, 15.82], [2.086, 8.879, 19.108], [3.165, 5.619, 23.343], [0.768, 3.87, 21.34], [0.729, 9.122, 23.298], [0.948, 10.61, 19.25], [0.944, 3.966, 16.111], [8.417, 9.121, 23.346], [10.51, 3.31, 12.642], [6.016, 3.875, 21.333], [3.663, 9.292, 17.655], [3.762, 2.071, 17.351], [0.758, 7.364, 19.229], [7.268, 3.873, 22.919], [3.171, 9.126, 23.342], [5.975, 9.124, 23.287], [4.607, 9.125, 21.812], [-0.064, 2.065, 19.503], [9.859, 9.123, 21.824], [3.17, 2.123, 23.342], [2.82, 1.84, 15.623], [3.487, 3.873, 21.525], [7.372, 3.538, 17.112], [10.153, 5.65, 19.764], [4.798, 9.147, 19.576], [3.492, 7.373, 21.533], [4.811, 3.779, 17.804], [4.607, 2.125, 21.812], [7.271, 0.371, 22.919], [0.726, 2.124, 23.3], [9.859, 2.124, 21.825], [2.021, 3.871, 22.923], [6.278, 0.471, 19.219], [10.234, 10.599, 17.626], [8.74, 7.376, 21.528], [5.971, 5.624, 23.29], [2.021, 7.373, 22.923], [6.018, 7.371, 21.331], [0.77, 7.376, 21.339], [4.542, 7.344, 17.639], [3.491, 0.375, 21.526], [7.218, 7.539, 17.517], [2.804, 5.056, 15.935], [2.025, 0.372, 22.924], [10.017, 4.002, 17.784], [6.084, 7.357, 19.2], [7.701, 0.485, 17.642], [4.881, 2.097, 19.718], [4.969, 0.498, 17.67], [0.723, 5.627, 23.291], [4.774, 5.633, 19.651], [8.413, 5.625, 23.342], [4.604, 5.622, 21.814], [6.287, 3.832, 19.242], [5.975, 2.126, 23.286], [7.31, 9.131, 19.421], [2.156, 3.363, 17.911], [3.758, 5.473, 17.672], [10.068, 9.146, 19.731], [8.744, 0.373, 21.533], [0.769, 0.372, 21.343], [6.018, 0.372, 21.333], [8.638, 9.122, 17.845], [9.855, 5.626, 21.818], [5.68, 5.382, 15.993], [7.872, 6.719, 14.279], [10.207, 2.184, 16.061], [6.127, 7.731, 15.564], [5.373, 5.792, 10.064], [3.52, 3.579, 14.087], [5.046, 10.575, 14.053], [9.986, 7.535, 17.753], [1.699, 7.278, 14.626], [2.164, 8.757, 16.328], [7.503, 4.141, 14.643], [5.328, 2.727, 15.404], [2.014, 5.812, 18.72], [0.192, 9.012, 14.352], [1.242, 3.545, 14.215], [1.033, 10.712, 15.674], [0.141, 5.706, 15.73], [8.703, 5.772, 17.136], [9.029, 2.013, 17.739], [7.528, 2.246, 19.404], [8.71, 8.614, 13.885]]}, "notes_on_the_results": {"known_limit": "Where our DFT code holds a lanthanide's 4f shell in the core, it uses pslibrary's PAW files with an added f projector. That projector was set by agreement with VASP, so a repeat in VASP isn't wholly independent. "}, "run_times": ["melt and quench of 2 cells with the learned potential PET-MAD, 64 runs (165 atoms): 2,221 to 6,675 s each on 4 vCPUs (AMD EPYC, Intel Xeon).", "r²SCAN relaxation in our DFT code, 128 runs (165 atoms): 161 to 1,222 s each on 16 vCPUs (AMD EPYC, Intel Xeon).", "HSE06 single point in our DFT code, 4 runs (165 atoms): 526 to 1,057 s each on 16 vCPUs (AMD EPYC, Intel Xeon)."]}